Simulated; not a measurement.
{"film": "amorphous La₂O₃", "guest": "Ga", "charge": "+3", "method": "Plane-wave PAW DFT in our DFT code, at Γ, in fixed periodic cells with one added atom of the guest. Many starts were proposed by a learned potential, and r²SCAN found every structure here, with a cutoff of 330 eV, coarse grids and a held total spin. Energies are single points at those structures, with a free spin and the program's search for lower electronic states, in r²SCAN, r²SCAN+rVV10 and PBEsol at 570 eV, and in HSE06 and DD-PBE0 at 510 eV. (The cutoffs are smooth, and the program's warnings quote their upper ends, 10% higher.) Another method may prefer another site, spin or path than r²SCAN's. DD-PBE0 is PBE0 with 1/ε∞ of exact exchange, here 0.24. A full shell with a wide gap was tested for a magnetic state only in r²SCAN. There is no spin–orbit coupling, and no thermal or zero-point term. A cell's highest filled and lowest empty Kohn–Sham levels are given where they lie at the guest, shifted for its images, which can put them outside the gap.", "cells": "The film is modelled by 6 periodic cells, with no surface, which were chosen from 9 for a low energy and a wide gap. First the learned potential PET-MAD-S 1.6 quenched them from the melt at a median rate of about 400 K/ps, with springs to keep hot anions from pairing. r²SCAN, in an earlier build of our DFT code, then aged each by keeping whichever of over 100 local disturbances lowered it, and r²SCAN+rVV10 relaxed it to zero stress. This record uses 2 of them. Cell 2 is left out, as its film partly crystallised during the searches.", "check_against_measurements": "This film and charge haven't been checked. In the method's main check, which it missed, singly charged ions' barriers in SiO₂ and As₂Se₃ were about a quarter too low. Six looser comparisons were from 56% too low to 31% too high, and four disputed or doubtful measurements were missed by factors of 2 to 9.", "known_errors": "Cells' barriers scatter by a median 21% of their mean. A missed chain leaves a barrier too high, and a missed site too low. Searched twice as hard from another seed, 11 barriers under 2.8 eV moved by a mean of 7% (37% at worst). Higher ones are usually too high: 11 moved by a mean of 12% (39% at worst), mostly downwards. The RPA, at r²SCAN's structures, differed from 113 full shells' barriers by a mean of 4%, and VASP's r²SCAN from 14 barriers by 1%. In cells four times as large, 9 barriers at charge +1 moved by a mean of 1.4%, and 3 other saddles weren't found again. Real films have rarer and deeper traps, and other defects, than a few small cells do.", "film_alone": {"atoms_in_a_cell": {"La": 42, "O": 63}, "density_g_per_cm3": 6.2, "r²SCAN_permittivity_at_Γ_as_a_median_of_three_cells": {"static": 26.45, "optical": 4.24}, "gap_at_Γ_eV": {"r²SCAN": 3.77, "r²SCAN+rVV10": 3.68, "PBEsol": 3.3, "HSE06": 4.79, "DD-PBE0": 5.44}}, "definitions": "A cell's barrier is the highest top on the lowest chain of hops found that takes the guest from its lowest site to a site at least 10 Å away, and counts from the lowest site. The search, in r²SCAN, pulled the guest from the low sites in many directions, ran elastic bands between some of them, converged the saddles that mattered, and relaxed to both sides of each. The other methods were run only at the first site and r²SCAN's one or two highest tops, so they can miss their own highest. It's that atom's own barrier, with no field and no other defect. The charge is the whole cell's, and the barrier has no correction for its images. The film's strain energy is that of its atoms as they stand, with the guest taken away, over the untouched film. Its lasting change compares the last site with the first, each emptied and relaxed. Two of the film's atoms count as bonded up to 0.33 Å over their covalent radii's sum, unless both are Si, Ge, B or P and they share two or more N, O or C neighbours. A bond is listed as broken or made only if their distance also changes by over 0.5 Å, and a metal's contacts with metals, Si or Ge aren't listed.", "this_charge's_mean_energy_over_the_stablest_at_mid-gap_eV": {"r²SCAN": 0.0, "HSE06": 0.0}, "methods_spread_percent_of_r²SCAN's": 9, "methods_agree_on_the_cells'_order": true, "rates": {"about": "log₁₀ of the rate a second of such a move, from each method's mean barrier, with an assumed prefactor of 10¹³ a second, no field, and the film and the charge unchanged. An error of 0.2 eV is 1.5 powers of ten at 400 °C.", "100 °C": {"r²SCAN": -28.1, "r²SCAN+rVV10": -27.8, "PBEsol": -27.9, "HSE06": -31.4, "DD-PBE0": -31.2, "r²SCAN's_slowest_and_fastest_cells": [-30.8, -25.5]}, "400 °C": {"r²SCAN": -9.8, "r²SCAN+rVV10": -9.6, "PBEsol": -9.7, "HSE06": -11.6, "DD-PBE0": -11.5, "r²SCAN's_slowest_and_fastest_cells": [-11.3, -8.3]}}, "by_cell": {"cell 3": {"search": "8 paths that a learned potential proposed, 160 pulls and 16 bands met 190 sites and 39 converged saddles, in 14,150 force calls, of which the last 5,067 gained little or nothing.", "barrier_eV": {"r²SCAN": 2.85, "r²SCAN+rVV10": 2.84, "PBEsol": 2.76, "HSE06": 2.97, "DD-PBE0": 2.96}, "r²SCAN": {"lowest_site": {"film's_bonds_changed": {"broken": {"La–O": 2}, "made": {"La–O": 1}}, "neighbours_Å": "O 1.85, O 1.87, O 1.88, O 1.88", "guest's_Bader_charge_e": 1.83, "cell's_moment_μB": 0, "film's_strain_energy_eV": 6.24}, "highest_top": {"distance_from_the_lowest_site_Å": 3.6, "film's_bonds_changed_since_then": {"broken": {"La–O": 8}, "made": {"La–O": 9}}, "neighbours_Å": "O 1.77, O 1.80, O 1.81, La 2.93", "guest's_Bader_charge_e": 1.73, "cell's_moment_μB": 0, "film's_strain_energy_eV": 7.09, "atoms_within_3.6_Å_of_the_guest_xyz": "O 0.22 -1.31 -1.17; O 0.01 1.78 -0.30; O -0.13 -0.41 1.76; O -2.69 -0.31 0.13; La -1.48 -2.32 0.96; La -1.89 1.56 1.60; La 2.10 1.36 -1.72; O 3.51 0.11 0.02"}, "hops": [{"top_eV": 0.96, "neighbours_at_the_top_Å": "O 1.80, O 1.83, O 1.84", "next_site_eV": 0.33, "guest_moves_Å": 1.7, "film's_largest_move_Å": 1.4, "lesser_sites_passed": 2}, {"top_eV": 2.85, "neighbours_at_the_top_Å": "O 1.77, O 1.80, O 1.81, La 2.93", "next_site_eV": 1.66, "guest_moves_Å": 2.8, "film's_largest_move_Å": 1.1, "lesser_sites_passed": 5}, {"top_eV": 2.53, "neighbours_at_the_top_Å": "O 1.79, O 1.81, O 1.86", "next_site_eV": 0.91, "guest_moves_Å": 3.6, "film's_largest_move_Å": 3.2, "lesser_sites_passed": 3}, {"top_eV": 1.82, "neighbours_at_the_top_Å": "O 1.87, O 1.87, O 1.90, O 2.03", "next_site_eV": 0.23, "neighbours_there_Å": "O 1.86, O 1.86, O 1.87, O 1.92", "guest_moves_Å": 0.8, "film's_largest_move_Å": 3.5, "lesser_sites_passed": 1}, {"top_eV": 0.82, "neighbours_at_the_top_Å": "O 1.80, O 1.82, O 1.84", "next_site_eV": 0.13, "guest_moves_Å": 1.2, "film's_largest_move_Å": 1.0, "lesser_sites_passed": 1}, {"top_eV": 2.65, "top_is": "the highest point of a pull or a band, as no saddle converged", "neighbours_at_the_top_Å": "O 1.80, O 1.80, O 1.83", "next_site_eV": 1.71, "guest_moves_Å": 2.3, "film's_largest_move_Å": 1.1, "lesser_sites_passed": 2}], "film's_bonds_changed_at_the_end": {"broken": {"La–O": 8}, "made": {"La–O": 10}}, "lasting_change_in_the_film_eV": 0.43}}}, "run_times": ["further relaxations at one charge, in r²SCAN at the searches' cutoff, in our DFT code, 2 runs (106 atoms): 2,711 to 9,983 s each on 8 vCPUs (AMD EPYC, Intel Xeon).", "a stretch of the search for hops, in r²SCAN at the searches' cutoff, in our DFT code, 11 runs (106 atoms): 6 to 9,278 s each on 16 vCPUs (AMD EPYC 9755, Intel Xeon, Intel Xeon 6975P-C, Intel Xeon Platinum 8488C).", "searches for saddles and their ends with a learned potential, and not DFT, 4 runs (106 atoms): 647 to 909 s each on one shared H100.", "saddles from proposed paths, in r²SCAN at the searches' cutoff, in our DFT code, 2 runs (106 atoms): 12,226 to 19,992 s each on 8 vCPUs (AMD EPYC, Intel Xeon).", "a stretch of the search for hops, in r²SCAN at the searches' cutoff, in our DFT code (106 atoms): 502 s on one H100.", "single points in r²SCAN, with the search for lower states, in our DFT code, 8 runs (105 to 106 atoms): 85 to 615 s each on 8 vCPUs (AMD EPYC 9755).", "single points in r²SCAN, then r²SCAN+rVV10, then PBEsol, with the search for lower states, in our DFT code, 5 runs (106 atoms): 134 to 155 s each on 8 vCPUs (AMD EPYC 9755).", "single points in HSE06, then DD-PBE0, with the search for lower states, in our DFT code, 5 runs (106 atoms): 16 to 28 s each on one H100.", "relaxations of the film with the guest taken out, in r²SCAN at the searches' cutoff, in our DFT code, 2 runs (105 atoms): 591 to 765 s each on 4 vCPUs (AMD EPYC 9755).", "bands that could complete a lower chain, in r²SCAN at the searches' cutoff, in our DFT code (106 atoms): 34 s on one H100."]}